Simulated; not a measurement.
{"formula": "NaFeP2O6F2", "space_group": "P2_1/c", "property": "magnetic ground state among collinear orders", "method": {"name": "r²SCAN+U (U = 2.5 eV on Fe)", "program": "dft", "known_error": "On oxides and halides with a U in our tests, it told rightly whether a magnet has a net moment or is an antiferromagnet in 158 of 184, missed measured ordered moments by 0.3 μB on average, and gave an order to 10 of 11 that really have none. Its competing phases and elements may have used any of our builds. Put on one zero, their energies agreed within 0.13 meV per atom in nine of ten, but about one magnetic run in fifty ended in another state."}, "notes": ["The moments are spins alone, and a site's is that within a sphere whose radius is about 0.4 of its atom's shortest bond.", "A label such as O1 counts that element's sites, in the structure's order.", "In our tests on oxides, the gap in r²SCAN with a U missed measured ones by 0.5 eV on average, and was about as often too wide as too narrow."], "caution": "Some of these results are doubtful; see the notes after them.", "structure": {"cell": {"a": 6.473, "b": 14.155, "c": 6.507, "beta": 95.61}, "sites": [["Na", "4e", 0.1874, 0.0788, 0.0048], ["Fe", "4e", 0.2306, 0.6077, 0.8605], ["P", "4e", 0.2545, 0.1068, 0.5228], ["P", "4e", 0.2726, 0.6541, 0.3648], ["O", "4e", 0.0836, 0.1001, 0.6649], ["O", "4e", 0.1903, 0.596, 0.5366], ["O", "4e", 0.1997, 0.7456, 0.8537], ["O", "4e", 0.2408, 0.0348, 0.349], ["O", "4e", 0.2472, 0.6004, 0.1643], ["O", "4e", 0.4638, 0.1146, 0.6457], ["F", "4e", 0.2173, 0.2025, 0.403], ["F", "4e", 0.4856, 0.1596, 0.0763]], "relaxed_in": "r²SCAN+U (U = 2.5 eV on Fe)", "starting_structure": "a calculated one from the Materials Project"}, "values": {"magnetic_order": "antiferromagnetic", "kind_of_order_is_decided_in_this_method": true, "net_moment_μB_per_formula_unit": 0.0, "site_moments_μB": {"Fe": [4.07, -4.07], "O1": [0.06, -0.06], "O2": [0.04, -0.04], "O3": [0.07, -0.07], "O4": [0.06, -0.06], "O5": [0.07, -0.07], "O6": [0.06, -0.06]}, "list_of_orders": [{"order": "the ground state's order (spins opposed in none of the Fe–Fe pairs at 4.75 Å, all at 4.85 Å and half at 5.18 Å)", "energy_meV_per_magnetic_atom": -16.7}, {"order": "spins opposed in all of the Fe–Fe pairs at 4.75 Å, none at 4.85 Å and half at 5.18 Å", "energy_meV_per_magnetic_atom": -16.7}, {"order": "spins opposed in none of the Fe–Fe pairs at 4.75 Å, all at 4.85 Å and all at 5.18 Å", "energy_meV_per_magnetic_atom": -12.1}, {"order": "spins opposed in all of the Fe–Fe pairs at 4.75 Å, none at 4.85 Å and all at 5.18 Å", "energy_meV_per_magnetic_atom": -12.0}, {"order": "parallel spins", "energy_meV_per_magnetic_atom": 0}]}, "ground_state": {"method": "r²SCAN+U", "program": "dft", "energy_above_hull_meV_per_atom": 0}, "notes_on_the_results": {"notes": ["By their coarse meshes of k-points, the list's energies can be several meV off.", "Spins are parallel out to 4.75 Å, and opposed in all of the Fe–Fe pairs at 4.85 Å and in half at 5.18 Å.", "This is the lowest state found from 14 collinear starts. The list's distances and energies, per Fe, are from rougher runs with fewer k-points, on the structure relaxed from parallel spins. With the full k-points, and relaxed only where that promised a gain, this state lies 16.7 meV per Fe below parallel spins. Relaxing this order promised next to no gain, so its structure is the one to which the parallel start relaxed. The list leaves out further states, from −9.1 up."]}}